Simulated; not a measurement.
{"formula": "Hf2Ni9Zn", "space_group": "P4/mmm", "property": "electric field gradients and quadrupole couplings", "method": {"name": "r²SCAN", "program": "our DFT code", "known_error": "In our tests on 74 crystals, none a known magnet or with a U, 83 quadrupole couplings lay typically 10% from the measured ones, but small ones can be far off, and in four salts with nearly degenerate d orbitals Fe's Mössbauer splittings were mostly 1.6 to 3 times too large."}, "notes": ["The gradients are for atoms at rest. Vzz is the tensor's principal value of largest size. A coupling is the size of eQVzz/h, for the isotope's tabulated quadrupole moment Q (Stone, IAEA, INDC(NDS)-0833, 2021). A site's number counts its element's sites in the structure's order.", "Spin–orbit coupling is left out, which can move the gradients at and beside Hf. In our tests it moved some heavy elements' by next to nothing, and Bi's in Bi₂Se₃ by over half.", "The gradient at Ni1, Ni2, Ni3 and Ni4 is less sure than the known error says. In our repeats of gradients over 0.3 × 10²¹ V/m² that passed our other checks, our DFT code's and VASP's sizes differed by over a quarter at 17 of 48 sites of Ni and 12 of 44 of Ir, against 4% of all others.", "The gradients are those of the magnetic state, whose order, uneven filling of the orbitals or slight distortion can give a site a gradient or an asymmetry that the structure's symmetry forbids. Where it makes a site's atoms differ, the largest is given. An NQR line leaves out the hyperfine field of that order, which would split it.", "The remaining notes are on the crystal's structure and ground state.", "r²SCAN can give a metal moments that are too large, or that the real one lacks, and can choose the wrong order."], "caution": "Some of these results are doubtful; see the notes after them.", "structure": {"cell": {"a": 3.661, "c": 10.806}, "sites": [["Hf", "2g", 0, 0, 0.3259], ["Ni", "1c", 0.5, 0.5, 0], ["Ni", "2e", 0, 0.5, 0.5], ["Ni", "2h", 0.5, 0.5, 0.3287], ["Ni", "4i", 0, 0.5, 0.1551], ["Zn", "1a", 0, 0, 0]], "relaxed_in": "r²SCAN", "starting_structure": "a calculated one from the Alexandria database"}, "values": {"sites": {"Hf": {"Vzz_1e21_V_per_m2": 0.56, "asymmetry": 0.0, "isotope": "177Hf", "quadrupole_coupling_size_MHz": 45.8, "highest_NQR_line_MHz": 9.82}, "Ni1": {"Vzz_1e21_V_per_m2": 2.5, "asymmetry": 0.0, "isotope": "61Ni", "quadrupole_coupling_size_MHz": 9.8, "highest_NQR_line_MHz": 4.9}, "Ni2": {"Vzz_1e21_V_per_m2": -2.87, "asymmetry": 0.16, "isotope": "61Ni", "quadrupole_coupling_size_MHz": 11.2, "highest_NQR_line_MHz": 5.63}, "Ni3": {"Vzz_1e21_V_per_m2": -4.14, "asymmetry": 0.0, "isotope": "61Ni", "quadrupole_coupling_size_MHz": 16.2, "highest_NQR_line_MHz": 8.1}, "Ni4": {"Vzz_1e21_V_per_m2": -1.15, "asymmetry": 0.49, "isotope": "61Ni", "quadrupole_coupling_size_MHz": 4.49, "highest_NQR_line_MHz": 2.33}, "Zn": {"Vzz_1e21_V_per_m2": -0.14, "asymmetry": 0.0, "Vzz_axis": "along c", "isotope": "67Zn", "quadrupole_coupling_size_MHz": 0.4, "highest_NQR_line_MHz": 0.12}}}, "ground_state": {"method": "r²SCAN", "program": "our DFT code", "energy_above_hull_meV_per_atom": 18, "magnetic_order": "ferromagnetic", "kind_of_order_is_decided_in_this_method": false}, "notes_on_the_results": {"notes": ["At Zn, a coarser mesh of k-points changes the gradient by 7%.", "At Hf, Ni1, Ni2, Ni3 and Ni4, a coarser mesh of k-points may change the gradient by up to a quarter, or by 0.04 × 10²¹ V/m² where it is small.", "The remaining notes are on the crystal's structure and ground state.", "The magnetic order is undecided, since the lowest states are too close to rank with confidence."]}, "run_times": {"this_property": ["Our DFT code, r²SCAN single point with electric field gradients, 2 runs (12 atoms, spin-polarised): 49 s (588 k-points) and 80 s (1,296 k-points) on 16 vCPUs (AMD EPYC)."]}}